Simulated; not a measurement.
{"formula": "Cs2BeH4", "space_group": "Pnma", "property": "spin–orbit splittings at the band edges", "method": {"name": "r²SCAN with spin–orbit coupling", "program": "dft", "known_error": "In our tests on 11 semiconductors with no atom heavier than tellurium, r²SCAN's split-off energies were typically 5% under the measured ones (in Carrier and Wei, arXiv:cond-mat/0403409), while its gaps are usually too narrow, and its spin splittings have had only one test against measurement (Sakano et al., arXiv:1205.3005)."}, "notes": ["The bands, and so the gap, were made self-consistent with spin–orbit coupling, with no atom moved.", "The crystal has an inversion, which with time reversal keeps every level twofold, so no band's spins are split.", "Coordinates of k are in the reciprocal axes of the conventional cell.", "The remaining notes are on the crystal's structure and ground state.", "The gap in r²SCAN is typically 20 to 30% too narrow, by our tests."], "caution": "The crystal's structure or ground state is in some doubt; see the notes after the results.", "values": {"r²SCAN_gap_without_the_coupling_eV": 4.78, "r²SCAN_gap_with_the_coupling_eV": 4.77, "valence_top_at": "Γ", "conduction_bottom_at": "near k = (0.12, 0, 0)", "valence_spin_splitting_meV": 0, "valence_spin_splitting_coefficient_α_eV_Å": 0, "conduction_spin_splitting_meV": 0, "conduction_spin_splitting_coefficient_α_eV_Å": 0}, "structure": {"cell": {"a": 8.382, "b": 6.077, "c": 10.637}, "sites": [["Cs", "4c", 0.0143, 0.25, 0.1812], ["Cs", "4c", 0.3447, 0.25, 0.9038], ["Be", "4c", 0.25, 0.25, 0.5874], ["H", "4c", 0.1946, 0.25, 0.4564], ["H", "4c", 0.4245, 0.25, 0.596], ["H", "8d", 0.1877, 0.0532, 0.6499]], "relaxed_in": "r²SCAN", "starting_structure": "a guess, made by putting other elements into another crystal's structure, and relaxing or resizing it with learned potentials"}, "ground_state": {"method": "r²SCAN", "program": "dft", "energy_above_hull_meV_per_atom": 0, "magnetic_order": "none"}, "notes_on_the_results": {"notes": ["Without the coupling, neither edge is a threefold level that lies clear of the other bands, so no split-off energy is given.", "The remaining notes are on the crystal's structure and ground state.", "Learned potentials relaxed some other structures of this formula and put them higher, and DFT didn't calculate them, so one may still be lower."]}, "run_times": {"this_property": ["r²SCAN+SOC single point with band energies (28 atoms, 24 k-points, with a search for the band edges over many further k-points): 24 s on 16 vCPUs (Intel Xeon)."]}}